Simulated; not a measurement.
{"formula": "InGaP2", "space_group": "R3m", "property": "effective masses", "method": {"name": "r²SCAN without spin–orbit coupling or phonons, as the bare bands' conductivity masses, averaged over each edge's carriers at 300 K", "program": "The DFT code and BoltzTraP2 26.3.1", "known_error": "In our tests against HSE06 with spin–orbit coupling, r²SCAN's mean masses were 8% off for the electrons of 12 semiconductors and 13% off for the holes of nine, which were mostly too light."}, "notes": ["A carrier's mass is the harmonic mean over directions.", "The distance to the next band is the least at one k-point, among the states within 0.1 eV of the edge.", "Spin–orbit coupling on its heavy atoms can change the masses markedly.", "Spin–orbit coupling splits a degenerate valence top, and can make the holes' density-of-states mass lighter."], "caution": "The crystal's structure or ground state is in some doubt; see the notes after the results.", "values": {"electron_mass_mₑ": 0.12, "electron_masses_by_direction_mₑ": {"in the ab plane": 0.11, "along c": 0.19}, "electron_density_of_states_mass_mₑ": 0.12, "effective_density_of_conduction_states_at_300_K_per_cm3": 1e+18, "conduction_bottom_at": "Γ", "distance_to_the_next_conduction_band_eV": 0.99, "hole_mass_mₑ": 0.4, "hole_masses_by_direction_mₑ": {"in the ab plane": 0.3, "along c": 1.2}, "hole_density_of_states_mass_mₑ": 1.0, "effective_density_of_valence_states_at_300_K_per_cm3": 2.6e+19, "valence_top_at": "Γ", "distance_to_the_next_valence_band_eV": 0.0}, "measured": ["Measured on GaInP2 (partially ordered, R3m): electron mass 0.08 m_e (film, from linear shift of interface free-electron to acceptor line in GaAs/GaInP2 heterostructure, magneto-photoluminescence)."], "structure": {"cell": {"a": 4.014, "c": 19.761}, "sites": [["In", "3a", 0, 0, 0], ["Ga", "3a", 0, 0, 0.4997], ["P", "3a", 0, 0, 0.1293], ["P", "3a", 0, 0, 0.6187]], "relaxed_in": "r²SCAN", "starting_structure": "a calculated one from the Materials Project"}, "ground_state": {"method": "r²SCAN", "program": "dft", "energy_above_hull_meV_per_atom": 42, "magnetic_order": "none"}, "notes_on_the_results": {"notes": ["Two bands meet at the valence top.", "The remaining notes are on the crystal's structure and ground state.", "Another structure of this formula, one from Alexandria in space group I-42d, lies 30 meV per atom below the crystal.", "At its size, the gap in r²SCAN is typically 20 to 40% too narrow, by our tests, and can be under half the real one."]}, "run_times": {"this_property": ["r²SCAN single point with band energies, 6 runs (4 atoms, 108 k-points): from 4 s (bands at 58 k-points) to 12 s (bands at 153 k-points) on 4 vCPUs (AMD EPYC), summing to 46 s.", "BoltzTraP2, band interpolation and Boltzmann transport (4 atoms, 4 bands, 677 irreducible k-points): 26 s on 4 vCPUs (AMD EPYC).", "Together these used 4.8 vCPU-minutes."]}}